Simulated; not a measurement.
{"formula": "V4CrAl", "space_group": "C2/m", "property": "Bader charges", "method": {"name": "r²SCAN, with Bader's analysis of the density", "program": "our DFT code", "known_error": "In our tests on over 100 crystals, our DFT code's and VASP's mean charges of an element differed by 0.01 e in the median, and by about 0.3 e at most, in perchlorates, where our DFT code's match a calculation with all the electrons."}, "notes": ["Sites are numbered by element in the order of the structure's list, and are given only where an element's atoms differ by 0.05 e or more.", "A Bader charge is not an oxidation state: in a salt it's usually smaller, and in an alloy it also counts how the atoms share the space.", "Our own script averages the atoms' charges, and gives any maximum of the density on a bond between two like atoms of a non-metal or metalloid to those atoms.", "Electrons between the atoms, as in an electride, count as an atom's unless the density has a maximum there.", "The remaining notes are on the crystal's structure and ground state.", "r²SCAN puts the magnetic metals Cr, Fe and Co too low in energy beside many of their compounds, so one that has been made can seem unstable, most of all where that element is among its competing phases.", "r²SCAN can give a metal moments that are too large, or that the real one lacks, and can choose the wrong order."], "values": {"mean_charges_e": {"V": 0.16, "Cr": -0.58, "Al": -0.04}, "charges_of_unlike_sites_e": {"V1": 0.08, "V2": 0.23}, "mean_basin_volumes_Å3": {"V": 13.2, "Cr": 15.4, "Al": 13.6}}, "structure": {"cell": {"a": 8.978, "b": 4.234, "c": 5.231, "beta": 124.66}, "sites": [["V", "4i", 0.3244, 0, 0.1521], ["V", "4i", 0.3424, 0, 0.6593], ["Cr", "2a", 0, 0, 0], ["Al", "2c", 0, 0, 0.5]], "relaxed_in": "r²SCAN", "starting_structure": "a calculated one from the Alexandria database"}, "ground_state": {"method": "r²SCAN", "program": "our DFT code", "energy_above_hull_meV_per_atom": 107, "magnetic_order": "antiferromagnetic"}, "run_times": {"this_property": ["Our DFT code, r²SCAN single point with Bader charges (12 atoms, 576 k-points, spin-polarised): 51 s on 16 vCPUs (AMD EPYC)."]}}